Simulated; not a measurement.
{"formula": "ZrC5H5Br3", "space_group": "P-1", "property": "band gap under pressure", "method": {"name": "r²SCAN+rVV10, from cells of slightly less and more volume with the shape and atoms relaxed, at 0 K", "program": "dft", "known_error": "In our tests of r²SCAN on nine mostly stiff crystals without moments, the gap's dE/d ln V was on average 1.0 eV from the measured one and its dE/dP 7 meV per GPa, though a soft crystal's error per GPa can be many times that."}, "notes": ["Its molecules, chains or layers are only weakly bound to one another, so the modulus, and any slope per GPa, is rough.", "The remaining notes are on the crystal's structure and ground state.", "The gap in r²SCAN+rVV10 is typically 20 to 30% too narrow, by our tests."], "caution": "Some of these results are doubtful; see the notes after them.", "structure": {"cell": {"a": 6.6, "b": 7.124, "c": 9.042, "alpha": 100.47, "beta": 92.26, "gamma": 102.87}, "sites": [["Zr", "2i", 0.2199, 0.4265, 0.3356], ["C", "2i", 0.0645, 0.8766, 0.7606], ["C", "2i", 0.083, 0.2945, 0.0643], ["C", "2i", 0.0909, 0.7377, 0.8496], ["C", "2i", 0.1262, 0.0724, 0.2092], ["C", "2i", 0.2188, 0.1796, 0.1022], ["H", "2i", 0.1105, 0.3907, 0.9843], ["H", "2i", 0.1719, 0.9346, 0.6843], ["H", "2i", 0.1913, 0.9702, 0.2593], ["H", "2i", 0.2219, 0.6703, 0.8517], ["H", "2i", 0.3673, 0.1755, 0.0572], ["Br", "2i", 0.0425, 0.322, 0.5987], ["Br", "2i", 0.4357, 0.6779, 0.1919], ["Br", "2i", 0.4684, 0.7241, 0.5783]], "relaxed_in": "r²SCAN+rVV10", "starting_structure": "a measured one from the Crystallography Open Database"}, "values": {"gap_slope_with_pressure_meV_per_GPa": -51.4, "gap_slope_with_log_volume_eV": 0.78, "least_direct_gap_slope_with_log_volume_eV": 0.56, "hydrostatic_bulk_modulus_GPa": 15.2}, "ground_state": {"method": "r²SCAN+rVV10", "program": "dft", "energy_above_hull_meV_per_atom": 88, "band_gap_eV": 2.58, "magnetic_order": "none"}, "notes_on_the_results": {"notes": ["With 2% less and more volume (steps of 0.02 in ln V), and the shape and atoms relaxed, the pressure changes by +0.33 and −0.28 GPa, which is a bulk modulus of 15.2 GPa. Each 1% of volume changes a by 0.27%, b by 0.54% and c by 0.21%, and the angles too.", "The r²SCAN+rVV10 gap changes by −16 meV when squeezed and by +15 meV when stretched, so dE/d ln V is 0.78 eV and dE/dP is −51.4 meV per GPa.", "The least direct gap changes by −11 meV when squeezed and by +11 meV when stretched, so its dE/d ln V is 0.56 eV and its dE/dP is −37.0 meV per GPa.", "A slope of under 1 eV in the volume is within the method's error, so even its sign is unsure."]}, "run_times": {"this_property": ["r²SCAN+rVV10 relaxation in a fixed cell, 11 runs (28 atoms, 100 k-points): from 15 s (1 step) to 50 s (6 steps) on 16 vCPUs (AMD EPYC), summing to 6.1 min.", "r²SCAN+rVV10 single point with band energies, 3 runs (28 atoms, bands at 51 k-points): from 12 s (30 k-points) to 15 s (24 k-points) on 16 vCPUs (AMD EPYC), summing to 42 s.", "Together these used 1.8 vCPU-hours."]}}